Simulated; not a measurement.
{"step": "Pt(cyclo[CCHCHCHCH])(CH3)3* → Pt(CH3)3* + cyclo[CCHCHCHCH]*", "face": "Pt(111)", "about": "Part of a network of reactions for the thermal atomic layer deposition of Pt on itself. The slab was cut from the crystal at rev-vdW-DF2's lattice (a = 3.954 Å), and is 6.8 Å thick, with its lowest 50% of atoms held. In rev-vdW-DF2's tests of this slab with Cl, CO and an adatom, a finer k-mesh than the energies' moved an energy of adsorption by up to 0.02 eV (1.5%), a wider cell (where the site was the same) by 0.03 eV (1.7%), and more held layers by 0.04 eV (2.7%), where the percentages are of those energies' mean size.", "method": "Plane-wave PAW DFT in our DFT code. rev-vdW-DF2 made the structures and vibrations, from starts that learned potentials proposed, and r²SCAN+rVV10, optB88-vdW and RPBE are single points on those structures. optB88-vdW is close kin to rev-vdW-DF2, so their agreement shows little, and RPBE has no dispersion, so it binds large fragments too weakly. A star marks what is adsorbed. Each fragment is alone in its cell on a clean face, where a film that grows is crowded and rough. Energies are electronic, with no zero-point energy unless they say so. The slab is Pt76, with its lowest 38 atoms held, in a cell of 1.29 nm² by 25 Å, with a dipole correction. Its k-mesh is 2×2 shifted for structures and 3×3 shifted for energies, which are extrapolated from a Gaussian smearing of 0.2 eV. Each energy had a search for lower electronic states. rev-vdW-DF2's also tested for a magnet, and the other methods have spin only where it found one. Wavenumbers are with the slab held still, so by the reduced mass the stretch of a bond to one of its atoms is too low, by up to about half where that atom is much the lighter. Reactants and products are each at their lowest found, and apart, from runs that aren't among those timed here. Atoms count as bonded within 1.22 times the sum of their covalent radii plus 0.1 Å, and hollows of different stacking aren't told apart.", "search": "The learned potential PET-MAD began 32 scans, and refined the lowest, which it also tried at 24 other places. Another learned potential climbed from 32 copies of the lowest tops. DFT tried 2 of the lowest paths, and a lower one may exist. Moves between sites and conformers are taken to be faster than the step. One calculator jumped between all these structures, which is the likely cause of any warning on its trajectory's energy.", "known_errors": ["Against 15 barriers of small molecules on Ru, Rh, Ir and NiAl, derived from measurements (three are those of functionals that match molecular beams, one of them RPBE), the mean absolute error was 0.41 eV (46% of the mean size) in rev-vdW-DF2, 0.50 (55%) in r²SCAN+rVV10, 0.35 (39%) in optB88-vdW and 0.16 (18%) in RPBE. On average rev-vdW-DF2 put the 7 from the gas 0.56 eV (77%) too low, the 5 splittings on the surface 0.29 eV (31%) too low and the 3 recombinations 0.28 eV (22%) too high. In rev-vdW-DF2, 29 differences between them of over 0.2 eV (0.87 on average) were 58% off, and 86% had the right sign. So rev-vdW-DF2 missed our pass mark (0.2 eV and 25%, with differences under 50% off and 85% right in sign). RPBE met it. Trends between faces are barely tested. No measured case had a halogen, a precursor or a large ligand, or was on Mo or a silicide.", "In all 26 whole reactions that were checked against tabulated enthalpies (of metal halides, carbonyls and RuO₄), all four methods put the way from the gaseous precursor to the film too far uphill, by a mean 1.6 to 1.9 eV a molecule (47% to 57% of the mean size). Their spread doesn't show this error, and how it's shared among the steps is unknown.", "A random 162 steps were searched again on PET-MAD alone, about three times as hard and from another seed. In rev-vdW-DF2 its top was over 0.1 eV lower (about 14% of a typical barrier) in 24, and that much higher in 11. Only 10 of the lower ones were converged saddles that lead to the products, and those were at most 0.5 eV lower.", "As a test of the program alone, VASP made r²SCAN+rVV10 single points on the same structures for 1099 steps of smaller fragments without spin. Its barriers differed from our DFT code's by a mean 0.004 eV (0.6% of their mean size), and by at most 0.03."], "outcome": "The top is a saddle that was converged on DFT's forces, with a negative curvature along its mode. DFT relaxations from its two sides gave the structures before and after it. Those could stop at 0.05 eV/Å, so either may be a shelf and no true minimum.", "top_above_the_reactants_eV": {"rev-vdW-DF2": 0.33, "r²SCAN+rVV10": 0.39, "optB88-vdW": 0.21, "RPBE": 0.08, "range": "0.31 eV, 123% of their mean size (0.18 eV without RPBE)"}, "reaction_energy_eV": {"rev-vdW-DF2": -0.04, "r²SCAN+rVV10": -0.11, "optB88-vdW": -0.04, "RPBE": -0.24, "range": "0.20 eV, 186% of their mean size (0.07 eV without RPBE)", "signs": "agree"}, "rates": {"about": "By transition-state theory, at kT/h over the highest in free energy of the top and the two sides, with no tunnelling, diffusion or count of equivalent paths. Where two fragments meet, a constant is per site, and is to be multiplied by both coverages. The adsorbate's atoms vibrate harmonically on a rigid slab, with imaginary modes and those under 50 cm⁻¹ raised to that, which understates the entropy of what is loosely bound.", "°C": [200, 300, 400], "forward": {"rev-vdW-DF2_zero_point_change_to_the_top_eV": -0.01, "rev-vdW-DF2_prefactor_over_the_top_at_300_°C_per_s": "1.3e+13", "log10_rate_constant_per_s": {"rev-vdW-DF2": [9.7, 10.3, 10.8], "r²SCAN+rVV10": [9.1, 9.8, 10.4], "optB88-vdW": [11.0, 11.5, 11.7], "RPBE": [12.4, 12.5, 12.7], "range": [3.3, 2.7, 2.3], "range_without_RPBE": [1.9, 1.7, 1.3]}}, "backward": {"rev-vdW-DF2_zero_point_change_to_the_top_eV": 0.0, "rev-vdW-DF2_prefactor_over_the_top_at_300_°C_per_s": "3.8e+12", "log10_rate_constant_per_s": {"rev-vdW-DF2": [8.5, 9.3, 9.8], "r²SCAN+rVV10": [7.2, 8.2, 8.8], "optB88-vdW": [10.0, 10.4, 10.8], "RPBE": [9.1, 9.7, 10.2], "range": [2.8, 2.2, 2.0], "range_without_RPBE": [2.8, 2.2, 2.0]}}}, "in_rev-vdW-DF2": {"apart": {"Pt(cyclo[CCHCHCHCH])(CH3)3*": "Pt to 3 Pt; C to 1 Pt (×5)", "Pt(CH3)3*": "Pt to 3 Pt", "cyclo[CCHCHCHCH]*": "C to 2 Pt; C to 1 Pt (×4)"}, "along_the_path": {"before": {"eV_against_the_top_on_the_structures_mesh": -0.03, "parting_Pt1–C14_Å": 2.3, "bonded": "Pt to 3 Pt; C to 1 Pt (×3)"}, "top": {"eV_against_the_top_on_the_structures_mesh": 0.0, "parting_Pt1–C14_Å": 2.79, "bonded": "Pt to 3 Pt; C to 1 Pt (×3)"}, "after": {"eV_against_the_top_on_the_structures_mesh": -0.01, "parting_Pt1–C14_Å": 3.19, "bonded": "Pt to 3 Pt; C to 1 Pt (×3)"}}, "at_the_top": {"bonds_to_the_slab_Å": {"Pt1–Pt(s)": [2.74, 2.79, 2.79], "C14–Pt(s)": [2.0], "C15–Pt(s)": [2.16], "C21–Pt(s)": [2.16]}, "own_bonds_Å": {"Pt1–C2": 2.05, "Pt1–C6": 2.07, "Pt1–C10": 2.07, "C14–C15": 1.47, "C15–C17": 1.46, "C17–C19": 1.37, "C14–C21": 1.47, "C19–C21": 1.46}, "bader_charge_e": 0.22, "bader_charges_e": {"Pt1": 0.35, "C2": -0.08, "C6": -0.07, "C10": -0.07, "C14": -0.13, "C15": -0.07, "C17": -0.03, "C19": -0.03, "C21": -0.07}, "work_function_eV": {"clean": 5.95, "with_it": 4.93}, "d_band_centre_of_the_bonded_atoms_when_clean_eV": -2.18, "largest_move_of_a_slab_atom_Å": 0.12, "wavenumbers_cm-1": "22 38 44 74 94 105 105 124 129 134 155 178 202 209 260 267 283 364 523 527 543 566 586 735 783 785 790 795 799 813 827 832 833 847 898 979 981 1021 1079 1105 1183 1185 1226 1237 1258 1328 1383 1386 1400 1404 1409 1413 1461 2918 2923 2926 3013 3018 3021 3027 3040 3043 3055 3055 3116 3133", "structure_Å": "Pt1 0.00 0.00 2.33; C2 1.10 -1.47 3.24; H3 2.14 -1.34 2.90; H4 1.04 -1.42 4.33; H5 0.70 -2.43 2.88; C6 -1.50 -0.46 3.68; H7 -1.16 -1.21 4.41; H8 -2.31 -0.87 3.06; H9 -1.82 0.45 4.20; C10 0.81 1.29 3.73; H11 1.48 1.94 3.15; H12 1.38 0.75 4.49; H13 0.01 1.87 4.20; C14 -1.62 2.19 1.74; C15 -3.04 2.13 2.14; H16 -3.51 1.18 2.41; C17 -3.33 3.35 2.89; H18 -4.29 3.56 3.36; C19 -2.23 4.16 2.89; H20 -2.15 5.14 3.36; C21 -1.15 3.53 2.14; H22 -0.10 3.70 2.40; Pt(s) -0.64 -1.52 0.08; Pt(s) -0.95 1.27 0.10; Pt(s) 1.63 0.17 0.08; Pt(s) -3.61 2.41 0.08; Pt(s) -1.27 4.15 0.08"}}, "doubts": ["Some of these results are doubtful; see the notes after them."], "notes_on_the_results": {"doubts": ["Pt(cyclo[CCHCHCHCH])(CH3)3* has a ring that lies on the slab, and holds its Pt by only one carbon, so it's well on the way to splitting.", "Pt(cyclo[CCHCHCHCH])(CH3)3* has a pose 0.35 eV lower in rev-vdW-DF2 that counts as broken, though its Pt–C distance is only 2.69 Å, so its energy depends on where a bond is taken to end.", "On a rigid slab the saddle has no imaginary mode, so its lowest one is left out of the rates."]}, "run_times": ["a search for a fragment's poses with the learned potential PET-MAD (98 atoms): 946 s on 16 vCPUs (Intel Xeon).", "a search for a step's saddles with the learned potential PET-MAD (98 atoms): 1,241 s on 16 vCPUs (Intel Xeon).", "rev-vdW-DF2 search for a saddle and its ends in our DFT code, with the learned potential PET-MAD choosing the steps, 2 runs (98 atoms): 499 to 1,098 s each on 16 vCPUs (Intel Xeon).", "rev-vdW-DF2 relaxation of a slab in our DFT code (76 atoms): 85 s on 16 vCPUs (Intel Xeon).", "rev-vdW-DF2 single point on a slab in our DFT code, with a search for lower electronic states, 3 runs (76 to 98 atoms): 26 to 877 s each on 16 vCPUs (AMD EPYC, Intel Xeon).", "r²SCAN+rVV10 single point on a slab in our DFT code, with a search for lower electronic states, 2 runs (76 to 98 atoms): 201 to 487 s each on 16 vCPUs (AMD EPYC, Intel Xeon).", "optB88-vdW single point on a slab in our DFT code, with a search for lower electronic states, 2 runs (76 to 98 atoms): 106 to 122 s each on 16 vCPUs (AMD EPYC, Intel Xeon).", "RPBE single point on a slab in our DFT code, with a search for lower electronic states, 2 runs (76 to 98 atoms): 88 to 155 s each on 16 vCPUs (Intel Xeon).", "searches for saddles and their ends with a learned potential, and not DFT (98 atoms): 16 s on one shared H100.", "rev-vdW-DF2 force constants of an adsorbate by finite differences in our DFT code, 4 runs (98 atoms): 1,260 to 1,555 s each on 16 vCPUs (AMD EPYC, Intel Xeon)."]}